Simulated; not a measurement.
{"formula": "Na3P", "space_group": "P6_3/mmc", "property": "effective masses", "method": {"name": "r²SCAN without spin–orbit coupling or phonons, as the bare bands' conductivity masses, averaged over each edge's carriers at 300 K", "program": "The DFT code and BoltzTraP2 26.3.1", "known_error": "In our tests against HSE06 with spin–orbit coupling, r²SCAN's mean masses were 8% off for the electrons of 12 semiconductors and 13% off for the holes of nine, which were mostly too light."}, "notes": ["A carrier's mass is the harmonic mean over directions.", "The distance to the next band is the least at one k-point, among the states within 0.1 eV of the edge."], "values": {"electron_mass_mₑ": 0.15, "electron_masses_by_direction_mₑ": {"in the ab plane": 0.16, "along c": 0.14}, "electron_density_of_states_mass_mₑ": 0.15, "effective_density_of_conduction_states_at_300_K_per_cm3": 1.4e+18, "conduction_bottom_at": "Γ", "distance_to_the_next_conduction_band_eV": 2.09, "hole_mass_mₑ": 2.1, "hole_masses_by_direction_mₑ": {"in the ab plane": 1.6, "along c": 6.0}, "hole_density_of_states_mass_mₑ": 4.5, "effective_density_of_valence_states_at_300_K_per_cm3": 2.4e+20, "valence_top_at": "Γ", "distance_to_the_next_valence_band_eV": 0.0}, "structure": {"cell": {"a": 4.928, "c": 8.775}, "sites": [["Na", "2b", 0, 0, 0.25], ["Na", "4f", "1/3", "2/3", 0.5804], ["P", "2c", "1/3", "2/3", 0.25]], "relaxed_in": "r²SCAN", "starting_structure": "a measured one from the Crystallography Open Database"}, "ground_state": {"method": "r²SCAN", "program": "dft", "energy_above_hull_meV_per_atom": 0, "magnetic_order": "none"}, "notes_on_the_results": {"notes": ["Two bands meet at the valence top.", "The remaining notes are on the crystal's structure and ground state.", "At its size, the gap in r²SCAN is typically 20 to 40% too narrow, by our tests, and can be under half the real one."]}, "run_times": {"this_property": ["r²SCAN single point with band energies, 4 runs (8 atoms, 196 k-points): from 8 s (bands at 36 k-points) to 14 s (bands at 130 k-points) on 4 vCPUs (AMD EPYC), summing to 42 s.", "r²SCAN single point with band energies, 2 runs (8 atoms, 196 k-points, bands at 320 k-points): 5 to 7 s each on 16 vCPUs (AMD EPYC).", "BoltzTraP2, band interpolation and Boltzmann transport (8 atoms, 6 bands, 286 irreducible k-points): 17 s on 4 vCPUs (AMD EPYC).", "Together these used 7.1 vCPU-minutes."]}}